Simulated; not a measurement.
{"formula": "SrPt2In", "space_group": "Pmma", "property": "optical response and colour of a metal", "method": {"name": "r²SCAN", "program": "dft", "known_error": "In our tests on 21 metals, its reflectance near 633 nm missed the measured one by 4 percentage points in the median, but by 19 to 28 in copper, TiN and AuAl₂, and in an earlier test by 38 in VN."}, "notes": ["The spectrum is that of independent particles, without local fields or spin–orbit coupling. The free electrons' damping isn't calculated, but taken as 0.1 eV. The transitions between bands are smeared by 0.1 eV, and their lifetimes, which would smooth peaks and dips, are left out.", "A reflectance is a flat surface's at normal incidence, and the colour is that of its mirror reflection in daylight. They and ε are means over polarisations. The film is free-standing and has that mean ε, and the sunlight is AM1.5G. The sphere is far smaller than the wavelength, and a value for a range is a mean over photon energy.", "The lowest plasmon is taken as the first energy at which ε₁ rises through zero with an ε₂ under 2, or under 5 if that zero is sharp. The strongest peak of energy loss can lie far higher. Over 8 eV ε₁ often grazes zero, so the plasmon can be many eV wide, and another zero could have counted. Its energy hasn't been tested against measurement."], "values": {"unscreened_plasma_energy_of_free_electrons_eV": 4.84, "least_unscreened_plasma_energy_over_polarisations_eV": 4.21, "polarisation_of_plasmon_and_onset": "along a", "lowest_plasmon_eV": 11.87, "interband_onset_eV": null, "reflectance_percent": {"450 nm": 50, "550 nm": 55, "633 nm": 60, "650 nm": 60}, "permittivity_at_633_nm": {"ε1": -7.3, "ε2": 15}, "interband_ε2": {"0.5 eV": 40, "0.75 eV": 31, "1 eV": 27, "1.25 eV": 28, "1.5 eV": 21, "2 eV": 14, "3 eV": 8.8, "5 eV": 4.6}, "plasmonic_quality_−ε1/ε2_at_633_nm": 0.49, "colour_CIELAB": {"L*": 79, "a*": 3, "b*": 6, "C*": 6}, "sunlight_absorbed_by_an_opaque_piece_percent": 38, "daylight_through_a_10_nm_film_percent": 34, "width_of_hyperbolic_range_eV": 0.0, "absorption_of_a_small_sphere_in_water_um2_per_um3": {"400 to 700 nm": 23, "700 to 1350 nm": 5.6}, "mean_interband_ε2_from_800_to_2500_nm": 29}, "structure": {"cell": {"a": 5.659, "b": 4.383, "c": 7.335}, "sites": [["Sr", "2e", 0.25, 0, 0.282], ["Pt", "2b", 0, 0.5, 0], ["Pt", "2e", 0.25, 0, 0.8684], ["In", "2f", 0.25, 0.5, 0.6562]], "relaxed_in": "r²SCAN", "starting_structure": "a calculated one from the Alexandria database"}, "ground_state": {"method": "r²SCAN", "program": "dft", "energy_above_hull_meV_per_atom": 95, "magnetic_order": "none"}, "notes_on_the_results": {"notes": ["The free electrons' plasma energy is 4.84 eV (5.3 along a, 4.9 along b and 4.2 along c). The plasmon is given for light polarised along a, where the crystal conducts best. That polarisation's ε₁ first rises through zero at 5.17 eV, but with an ε₂ of 3.6 that is too damped to count as a plasmon. With such a loss a zero counts only if its width is under a fifth of its energy, and this one's width is 3.96 eV. The lowest zero that is sharp, or has little loss, is the plasmon at 11.87 eV.", "For light polarised along a, the ε₂ of the transitions between bands is already over 1 at 0.3 eV, the lowest energy that is looked at, so no onset is given. A clear window, in which it stays under 1 just above the plasmon, is looked for only where the plasmon lies under 5 eV.", "At 633 nm, by axis, ε is −7.0 + 14i along a, −12 + 18i along b and −3.3 + 13i along c. Depending on the polarisation, it reflects 60% along a, 67% along b and 52% along c, a contrast of 15 points.", "The absorption of a small sphere of it in water has no strong, clear peak between 0.5 and 5 eV, but rises to 85 μm² per μm³ by 5 eV. The sphere's plasmon needs ε₁ near −3.5 and a small ε₂.", "From 5.17 eV to 8 eV, the highest that is looked at, ε₁ is negative for one polarisation and positive for another, and that is the widest of several such stretches. But to count as hyperbolic it has to be larger in size than ε₂ in both, and no such range is 0.05 eV wide. Within that stretch it comes nearest at 7.96 eV, where ε is 0.89 + 3.0i along a, −0.01 + 3.3i along b and −0.80 + 2.8i along c."]}, "run_times": {"this_property": ["r²SCAN single point with independent-particle optics (8 atoms, 300 k-points, 75-point k-mesh for the optics, 142 bands, k·p interpolation between the k-points): 1.8 min on 4 vCPUs (Intel Xeon)."]}}